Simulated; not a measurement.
{"formula": "PbMgCr2O8", "space_group": "P-3m1", "property": "refractive index and optical absorption", "method": {"name": "r²SCAN by independent particles, moved to HSE06's gap, without excitons, local fields, phonons or spin–orbit coupling", "program": "dft", "known_error": "In our tests on 54 crystals with direct gaps over 1.2 eV, it missed the refractive index measured below the gap by 3% on average, while Abbe numbers were about a quarter too high, and absorption near the edge was often only half the measured."}, "notes": ["If p, d or f levels of Pb form a band edge, spin–orbit coupling mixes them, which can brighten a weak or forbidden transition, though not one that parity forbids, and can shrink the spread between polarisations.", "The chromate ion also absorbs light below this gap, by an excitation within the ion, so the gap is no edge of absorption. The onsets and the Abbe number are then too high, and the index too low.", "The onsets share the error of HSE06's gap. We have no test on chromates, and in our tests on 35 oxides of other early transition metals with wide gaps, HSE06 lay 1.0 eV above the measured edge of absorption on average.", "The remaining notes are on the crystal's structure and ground state.", "In a chromate or an alkali metal's vanadate, the gap in r²SCAN can be too wide, as four were by 15 to 23% in our tests.", "With spin–orbit coupling a gap in r²SCAN is usually too narrow, so it needn't be nearer the real one than the gap without."], "caution": "Some of these results are doubtful; see the notes after them.", "structure": {"cell": {"a": 5.457, "c": 6.786}, "sites": [["Pb", "1a", 0, 0, 0], ["Mg", "1b", 0, 0, 0.5], ["Cr", "2d", "1/3", "2/3", 0.2308], ["O", "2d", "1/3", "2/3", 0.9932], ["O", "6i", 0.1676, 0.8324, 0.3063]], "relaxed_in": "r²SCAN", "starting_structure": "a calculated one from the Alexandria database"}, "values": {"refractive_index_at_long_wavelengths": 2.11, "electronic_permittivity": 4.44, "refractive_index_at_589_nm": 2.2, "refractive_index_at_589_nm_by_polarisation": {"across c": 2.23, "along c": 2.16}, "birefringence_at_long_wavelengths": 0.043, "birefringence_at_589_nm": 0.074, "abbe_number": 15, "onset_of_direct_absorption_at_1_per_μm_eV": 3.68, "onset_above_band_gap_eV": 0.05, "onset_of_direct_absorption_at_10_per_μm_eV": 4.0, "direct_absorption_at_589_nm_per_μm": 0, "efficiency_of_an_ideal_solar_cell_0.5_μm_thick_by_direct_absorption_percent": 0.6}, "ground_state": {"method": "r²SCAN", "program": "dft", "energy_above_hull_meV_per_atom": 24, "magnetic_order": "none"}, "notes_on_the_results": {"notes": ["Every transition is moved up by 1.06 eV, which makes the least direct gap 3.64 eV, as in HSE06. That is also its band gap, to within 0.02 eV.", "The transition across r²SCAN's least direct gap, at A, is forbidden or nearly so: its Kane energy 2|p|²/m is under 0.01 eV. The first transition at that point whose mean Kane energy is 1 eV or more lies 0.40 eV higher.", "Some polarisation reaches 1 per μm at 3.67 eV, and at 4.05 eV all of them do, a spread of 0.38 eV. By axis, it is first reached at 3.67 eV across c and 4.05 eV along c.", "Up to 11 eV, the mean ε₂, smoothed by 0.1 eV, has peaks of 6.3 at 4.5 eV, 5.5 at 6.3 eV, 6.5 at 7.9 eV and 4.9 at 9.5 eV.", "Spin–orbit coupling, which is left out, narrows the least direct gap by 0.18 eV, and may move the onsets by as much."]}, "run_times": {"this_property": ["HSE06 single point (12 atoms, 72 k-points): 12 s on 16 vCPUs (AMD EPYC).", "HSE06 single point with band energies (12 atoms, 72 k-points, bands at 1 k-point): 28 s on 16 vCPUs (Intel Xeon).", "r²SCAN single point with independent-particle optics (12 atoms, 100 k-points, 98 bands, k·p interpolation between the k-points): 48 s on 4 vCPUs (Intel Xeon).", "r²SCAN single point with independent-particle optics (12 atoms, 100 k-points, 1 k-point for the optics, 30 empty bands): 15 s on 4 vCPUs (Intel Xeon).", "Together these used 15 vCPU-minutes."]}}